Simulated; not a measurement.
{"formula": "SbO2", "space_group": "C2/c", "property": "point defect", "of": {"defect": "S on O's site", "site": ["O", "8f", 0.1924, 0.4483, 0.6761]}, "method": {"name": "HSE06 supercell at one k-point, with the atoms held where r²SCAN left them after a search in PBEsol, and corrected for its size", "program": "VASP 6.6.1, with our DFT code for the band gap and the permittivities, and pydefect 0.10.1 for the correction", "known_error": "This sort of defect wasn't checked systematically, but donors' levels deeper than 0.1 eV were 0.3 eV from measured ones on average, and anion vacancies' 0.5 eV; it binds localised holes less deeply than our study in r²SCAN, by up to 2 eV in the widest gaps."}, "notes": ["An electron that might trap itself beside it wasn't sought. Only the nearest neighbours are listed, so longer bonds may be left out.", "The remaining notes are on the crystal's structure and ground state.", "The gap in r²SCAN is typically 20 to 30% too narrow, by our tests."], "caution": "Some of these results are doubtful; see the notes after them.", "structure": {"cell": {"a": 12.127, "b": 4.864, "c": 5.406, "beta": 104.21}, "sites": [["Sb", "4c", 0.25, 0.25, 0], ["Sb", "4e", 0, 0.2124, 0.25], ["O", "8f", 0.0938, 0.0876, 0.9657], ["O", "8f", 0.1924, 0.4483, 0.6761]], "relaxed_in": "r²SCAN", "starting_structure": "a measured one from the Crystallography Open Database"}, "values": {"host_band_gap_eV": 3.51, "stable_charges": [4, 3, 1, 0, -2], "further_charges_may_be_stable": true, "transition_levels": [{"charges": "+4/+3", "above_valence_band_eV": 0.19, "below_conduction_band_eV": 3.33}, {"charges": "+3/+1", "above_valence_band_eV": 0.33, "below_conduction_band_eV": 3.18}, {"charges": "+1/0", "above_valence_band_eV": 0.82, "below_conduction_band_eV": 2.69}, {"charges": "0/-2", "above_valence_band_eV": 3.35, "below_conduction_band_eV": 0.16}]}, "ground_state": {"method": "r²SCAN", "program": "our DFT code", "energy_above_hull_meV_per_atom": 0, "magnetic_order": "none"}, "notes_on_the_results": {"notes": ["Charges from +4 to −2 were calculated, in a supercell of 72 atoms whose images lie 10.2 Å apart. There, at one mean-value k-point, away from Γ, VASP relaxed 25 defect structures with PBEsol, and then, with r²SCAN, the best at each charge that the defect held. A relaxation stops, often at its first step in the second functional, once it is predicted to gain under 4 meV more in the first or 8 meV in the second, and that gain is counted. One that runs out of steps may have up to 50 meV left. The size correction (after Kumagai and Oba) uses a static permittivity of 12 to 31 by axis. Of two sites it is on the one that is lowest at a charge of 0, by 0.57 eV in PBEsol. Its other charges were started only there, and on another site its levels may differ.", "VASP then ran HSE06 on eight of the defect's structures and on the perfect cell, with the atoms held. Those are the states that were stable in r²SCAN or might become so, and the hybrid hasn't tested any other charge. The valence-band top is the perfect cell's highest level, moved by r²SCAN's step from its k-point to the true top, and the gap of 3.5 eV is HSE06's by our DFT code. These values leave out spin–orbit coupling, which hardly changes the ground state's gap.", "As the Fermi level rises through the gap, the defect's charge goes from +4 to +3, then +1, then 0, then −2. (+4/+3) lies 0.19 eV above the valence-band top and 3.33 eV below the conduction-band bottom. (+3/+1) lies 0.33 eV above the valence-band top and 3.18 eV below the conduction-band bottom. It takes more than one electron at once, but there the charge +2 lies 0.02 eV higher, so near that a negative U isn't shown. (+1/0) lies 0.82 eV above the valence-band top and 2.69 eV below the conduction-band bottom. (0/−2) lies 3.35 eV above the valence-band top and 0.16 eV below the conduction-band bottom. It takes more than one electron at once (negative U), and there the charge −1 lies 0.41 eV higher.", "Counting from the valence-band top, the study from r²SCAN's energies, in the same gap, has (+4/+3) at 0.19 eV; (+3/+2) at 0.30 eV; (+2/+1) unsettled at 0.38 eV; (+1/0) at 1.00 eV; (0/−2) at 3.34 eV. That study's energy at a charge of +1 isn't plain r²SCAN's, whose self-interaction tends to spread a carrier. The trapped hole's energy is taken from its orbital, as calculated in the same structure without that carrier.", "At a charge of 0, it has 3 Sb at 2.34 to 2.74 Å and 4 O at 2.79 to 2.84 Å, where O had 2 Sb at 1.97 Å and 4 O at 2.67 to 2.97 Å, and lies 0.4 Å off the site. At a charge of +1, with one unpaired electron and 63% of the atoms' spin on one S and one Sb, it has 4 Sb at 2.38 to 2.82 Å and 5 O at 2.72 to 2.89 Å, where O had 3 Sb at 1.97 to 2.96 Å and 5 O at 2.67 to 2.97 Å, and lies 0.5 Å off the site. At a charge of −2, it has 3 Sb at 2.38 to 2.80 Å and 2 O at 2.84 Å, where O had 2 Sb at 1.97 Å and 2 O at 2.75 to 2.81 Å, and lies 0.5 Å off the site. At a charge of +3, with one unpaired electron and 59% of the atoms' spin on one Sb, one O and one S, it has 4 Sb at 2.51 to 2.72 Å and 5 O at 2.62 to 2.96 Å, where O had 2 Sb at 1.97 Å and 5 O at 2.67 to 2.97 Å, and lies 0.9 Å off the site. At a charge of +4, it has 4 Sb at 2.50 to 2.71 Å and 5 O at 2.63 to 2.97 Å, where O had 2 Sb at 1.97 Å and 5 O at 2.67 to 2.97 Å, and lies 1.0 Å off the site.", "With self-interaction taken out, the study in r²SCAN traps a hole 1.00 eV from the valence-band top, at a charge of +1. Methods can differ by half an eV or more on such a carrier, even on one structure.", "That near the valence-band top, and at so high a charge, (+4/+3) may not lie in the gap at all, given the error of the correction for the cell's size. That near the conduction-band bottom, and at so high a charge, (0/−2) may not lie in the gap at all, given the error of the correction for the cell's size.", "In the study in r²SCAN, the last hole at a charge of +4 and +3 is bound hardly more deeply, if at all, than one that traps itself in the perfect crystal, which gains 0.31 eV with its self-interaction avoided. So it may belong or pass to the host, and those charges may not be stable. HSE06 often makes so wide a gap too narrow, by a few tenths of an eV or, in the widest, by over 2 eV, so levels may lie further from one edge or both than is given, and one just inside the true gap may be missed."]}, "run_times": {"this_property": ["Our DFT code, r²SCAN single point (12 atoms, 60 k-points): 4 s on 4 vCPUs (AMD EPYC).", "Our DFT code, HSE06 single point with band energies (12 atoms, 60 k-points, bands at 3 k-points): 2.5 min on 16 vCPUs (Intel Xeon).", "Our DFT code, r²SCAN single point with band energies (12 atoms, 120 k-points, bands at 4 k-points): 8 s on 4 vCPUs (AMD EPYC).", "Our DFT code, r²SCAN DFPT Γ-point phonons, permittivity and Born charges with their ground state (12 atoms, 100 k-points, further k-points of its own for the field's response): 26 s on 16 vCPUs (AMD EPYC).", "pydefect, finite-size charge corrections, 49 runs: 1 to 5 s each on 4 vCPUs (AMD EPYC), summing to 1.9 min.", "Its runs, timed or not, include those on the perfect crystal, and the semilocal search for the defect's structures."]}}